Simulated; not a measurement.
{"fragment": "SiIOC(CH3)(CHC(CH3)(O))", "formula": "SiC5H7O2I", "face": "CoSi₂(111)", "about": "Part of a network of reactions for the thermal atomic layer deposition of CoSi2 on itself. The slab was cut from the crystal at rev-vdW-DF2's lattice (a = 5.349 Å), and is 10.7 Å thick, with its lowest 50% of atoms held and Si outermost. In rev-vdW-DF2 it had the lowest surface energy of 18 endings of 9 low-index faces that aren't polar, each in its smallest cell, at chemical potentials midway between those of the film's equilibria with its two neighbouring solids. In rev-vdW-DF2's tests of this slab with Cl, CO and an adatom, a finer k-mesh than the energies' moved an energy of adsorption by up to 0.02 eV (1.6%), a wider cell (where the site was the same) by 0.01 eV (1.2%), and more held layers by 0.09 eV (7.5%), where the percentages are of those energies' mean size.", "method": "Plane-wave PAW DFT. rev-vdW-DF2 made the structures and vibrations, from starts that learned potentials proposed, and r²SCAN+rVV10, optB88-vdW and RPBE are single points on those structures. optB88-vdW is close kin to rev-vdW-DF2, so their agreement shows little, and RPBE has no dispersion, so it binds large fragments too weakly. A star marks what is adsorbed. Each fragment is alone in its cell on a clean face, where a film that grows is crowded and rough. Energies are electronic, with no zero-point energy unless they say so. The slab is Co36Si72, with its lowest 54 atoms held, in a cell of 1.12 nm² by 27.5 Å, with a dipole correction. Its k-mesh is 2×2 shifted for structures and 3×3 shifted for energies, which are extrapolated from a Gaussian smearing of 0.2 eV. Each energy had a search for lower electronic states. rev-vdW-DF2's also tested for a magnet, and the other methods have spin only where it found one. Free molecules and solids were relaxed in rev-vdW-DF2 too, in cells and meshes of their own, and each method has one cutoff for them and the slab. Atoms count as bonded within 1.22 times the sum of their covalent radii plus 0.1 Å, and hollows of different stacking aren't told apart. Wavenumbers are with the slab held still, so by the reduced mass the stretch of a bond to one of its atoms is too low, by up to about half where that atom is much the lighter.", "search": "The learned potential PET-MAD relaxed 112 starts, which were made by docking it at random sites. It then tried 96 changes to the lowest. Another learned potential relaxed 144 more starts. DFT relaxed 5 of the proposed structures.", "known_errors": ["Against 9 binding energies of H, O and small molecules on Ru, Rh and Ir, derived from measurements, the mean absolute error was 0.33 eV (29% of the mean size) in rev-vdW-DF2, 0.49 (43%) in r²SCAN+rVV10, 0.33 (29%) in optB88-vdW and 0.29 (25%) in RPBE. In rev-vdW-DF2, all of them were too strong. RPBE's error is mostly that of NH₃ and two alkanes, which it binds too weakly or not at all. In rev-vdW-DF2, 7 differences between them of over 0.2 eV (0.61 on average) were 25% off, and 100% had the right sign. So rev-vdW-DF2 missed our pass mark (0.2 eV and 25%, with differences under 50% off and 85% right in sign). Trends between faces are barely tested. No measured case had a halogen, a precursor or a large ligand, or was on Mo or a compound.", "A random 75 early fragments were searched again, about three times as hard and from another seed. In rev-vdW-DF2 that found a state over 0.1 eV lower (3% of a mean formation energy) in 6 of them, by at most 0.8 eV. The larger ones among them had had about 50 to 65 starts on PET-MAD, where later ones have 112."], "first_starts_that_became_something_else_on_PET-MAD": {"SiOC(CH3)(CHC(CH3)(O))* + I*": 19, "cyclo[C(CH3)CHC(CH3)OSiIO]*": 12, "acac* + SiI*": 4, "cyclo[C(CH3)CHC(CH3)OSiO]* + I*": 2, "others": 7}, "formation_energy_eV": {"reaction": "5 CH4(g) + 2 H2O(g) + SiH4(g) + HI(g) → SiIOC(CH3)(CHC(CH3)(O))* + 11 H2(g)", "rev-vdW-DF2": 2.39, "r²SCAN+rVV10": 2.63, "optB88-vdW": 2.33, "RPBE": 5.35, "range": "3.02 eV, 95% of their mean size (0.30 eV without RPBE)", "signs": "agree"}, "in_rev-vdW-DF2": {"bonded": "O to 1 Si; C to 1 Co; C to 1 Si; Si to 1 Co and 2 Si", "bonds_to_the_slab_Å": {"O6–Si(s)": [1.73], "C7–Co(s)": [2.27], "C9–Si(s)": [1.94], "Si15–Co(s)": [2.2], "Si15–Si(s)": [2.47, 2.83]}, "own_bonds_Å": {"C1–C5": 1.49, "C5–O6": 1.37, "C5–C7": 1.4, "C7–C9": 1.51, "C9–C10": 1.51, "C9–O14": 1.45, "O14–Si15": 1.66, "Si15–I16": 2.48}, "bader_charge_e": -1.19, "bader_charges_e": {"C1": 0.02, "C5": 0.49, "O6": -1.31, "C7": -0.13, "C9": -0.1, "C10": 0.04, "O14": -1.3, "Si15": 1.39, "I16": -0.47}, "work_function_eV": {"clean": 5.15, "with_it": 4.73}, "d_band_centre_of_the_bonded_atoms_when_clean_eV": -1.26, "largest_move_of_a_slab_atom_Å": 0.29, "poses_and_their_eV_above_it_on_the_structures_mesh": [["O to 1 Si; C to 1 Co; C to 1 Si; Si to 1 Co and 2 Si", 0.0], ["O to 1 Si; C to 1 Co; C to 1 Si; Si to 1 Co and 1 Si", 0.04], ["O to 1 Co and 1 Si; C to 1 Si; Si to 1 Co and 1 Si", 0.05], ["O to 1 Si; C to 1 Co; C to 1 Si; Si to 1 Co and 2 Si", 0.13], ["O to 1 Si; C to 1 Si; Si to 1 Co and 2 Si", 0.14]], "structure_Å": "C1 0.00 0.00 2.56; H2 -0.96 0.16 2.03; H3 -0.25 -0.35 3.57; H4 0.55 0.95 2.63; C5 0.79 -1.10 1.92; O6 0.08 -2.26 1.77; C7 2.18 -1.00 1.79; H8 2.56 -0.01 2.06; C9 3.26 -2.05 1.92; C10 2.89 -3.26 2.75; H11 2.01 -3.77 2.33; H12 2.66 -2.95 3.78; H13 3.73 -3.97 2.76; O14 4.40 -1.41 2.55; Si15 5.61 -0.80 1.59; I16 7.36 -0.39 3.29; Si(s) -0.28 -2.30 0.08; Co(s) 1.66 -1.00 -0.42; Si(s) 3.60 -2.30 0.02; Co(s) 5.50 -1.17 -0.58; Si(s) 7.43 -2.25 -0.02; Si(s) 5.46 1.16 0.10"}, "run_times": ["a search for a fragment's poses with the learned potential PET-MAD (124 atoms): 1,742 s on 16 vCPUs (Intel Xeon).", "relaxations with a learned potential, and not DFT (124 atoms): 45 s on one shared H100.", "rev-vdW-DF2 relaxation of a slab, 6 runs (108 to 124 atoms): 32 to 417 s each on 16 vCPUs (AMD EPYC, Intel Xeon).", "rev-vdW-DF2 single point on a slab, with a search for lower electronic states, 4 runs (108 to 124 atoms): 19 to 1,120 s each on 16 vCPUs (AMD EPYC, Intel Xeon).", "r²SCAN+rVV10 single point on a slab, with a search for lower electronic states, 2 runs (108 to 124 atoms): 115 to 285 s each on 16 vCPUs (AMD EPYC).", "optB88-vdW single point on a slab, with a search for lower electronic states, 2 runs (108 to 124 atoms): 45 to 52 s each on 16 vCPUs (AMD EPYC).", "RPBE single point on a slab, with a search for lower electronic states, 2 runs (108 to 124 atoms): 34 to 119 s each on 16 vCPUs (AMD EPYC, Intel Xeon).", "rev-vdW-DF2 force constants of an adsorbate by finite differences in the DFT code, 3 runs (124 atoms): 414 to 3,088 s each on 16 vCPUs (AMD EPYC, Intel Xeon)."]}